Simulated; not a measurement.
{"property": "adsorption energy", "adsorbate": "AlH3(NMe3)", "adsorbate_name": "trihydrido(trimethylamine)aluminium", "adsorbate_formula": "C3H12AlN", "surface": "bare RuAl(110)", "series": ["Adsorption of compounds of Al on bare RuAl(110), changing the ligands", "Adsorption of AlH3(NMe3) on bare silicides and aluminides, changing the compound"], "definition": "The energy of the slab with one adsorbate, less those of the relaxed clean slab and the free adsorbate, so that a negative one means binding. It has no zero-point, thermal or spin–orbit term.", "method": "Plane-wave PAW DFT, with a dipole correction and Gaussian smearing of 0.2 eV, extrapolated to none. r²SCAN+rVV10 relaxed the slabs at a cutoff of 570 eV with a shifted 2×2 mesh, and their energies are single points with a Γ-centred 3×3 mesh. rev-vdW-DF2 and vdW-DF2 each relaxed the lowest structure and its references again, with no search of its own (so a looser form may be lower in it) and with the slab scaled to its own lattice, at 510 eV (570 for vdW-DF2). The free adsorbate is in a box, at Γ with 0.01 eV of smearing, relaxed from a conformer that the learned potential OrbMol chose. The DFT code's cutoffs are the middle of a smooth edge, and its single points have its search for lower electronic states. The slab's runs have no spin, though r²SCAN+rVV10 would lower the clean one's free energy at this smearing by 0.04 eV by making it magnetic, which is probably an artefact.", "slab": "The slab was cut from the bulk crystal, with 4 atomic layers. The lowest 2 are held at the bulk's places. Its cell has 32 Ru and 32 Al, and one adsorbate on one side, which is 1.00 per nm².", "search": "The learned potential PET-MAD with D3 and another learned potential proposed poses from 240 starts and 48 further moves. DFT took a few steps in 8 trials, and went on to relax 4. The search was for the whole molecule, and didn't look for its reactions, whose products may lie much lower. Starts were put in contact, so a barrier may lie between the gas and a structure here.", "known_errors": "Against 16 measured energies of NH₃ and small organic molecules on Cu, Ag, Au and Pt, r²SCAN+rVV10 failed our check. It missed them by 0.22 eV on average (31% of their mean), always binding too strongly, and changes between like cases by 0.22 eV (42%). The other methods' errors in the energies were 11% in rev-vdW-DF2, 34% in vdW-DF2 and 55% in RPBE (4 cases). None of those adsorbates had Al. Against the RPA on its own structures, on Cu, Ru, Mo and TiN, r²SCAN+rVV10 bound molecules more strongly by 0.42 eV on average (44%, in 38 cases), and atoms and radicals by 0.45 eV (12%, in 17). rev-vdW-DF2 did so by 21% and 13%. In 70 random cases, two searches that were at least as thorough as this one differed by over 0.05 eV in five (by up to 1.2 eV, or about 50%), and in a sixth only one of them found a minimum with the molecule whole. So a lower structure is missed in a few per cent or more. In 25 cases, 1.3 to 2 times the area moved the energy by 0.02 eV on average (1%), and 0.19 at most. On ten metallic faces two more held layers moved CO's and O's energies by 0.06 eV on average (2%), and by 0.13 at most.", "doubts": ["Some of these results are doubtful; see the notes after them."], "adsorption_energy_eV": {"r²SCAN+rVV10": -4.13, "rev-vdW-DF2": null, "vdW-DF2": -2.44}, "why_null": {"rev-vdW-DF2": "It didn't keep this form in that functional. It is split into C3H11AlN (bonded to the surface's Ru) and H (bonded to the surface's Ru). Within the adsorbate 1 Al–H bond opened."}, "agreement": "The 2 functionals agree on the sign. They span 1.69 eV, or 41% of r²SCAN+rVV10's value.", "in_r²SCAN+rVV10": {"geometry": {"about": "A bond here is a distance within 0.4 Å of the sum of two covalent radii, or 0.3 Å with H.", "binding": "Its Al is bonded to 2 Ru of the surface; 2 of its H are each bonded to 1 Ru of the surface.", "bonds_to_the_surface": {"adsorbate Al (which had bonds to 3 H and 1 N) to surface Ru": {"ang": [2.52, 2.52], "bond_index_ICOBI": [0.36, 0.36]}, "adsorbate H (which had bonds to 1 Al) to surface Ru": {"ang": [1.66, 1.66], "bond_index_ICOBI": [0.42, 0.42]}}, "height_of_its_lowest_Al_over_the_outermost_Al_and_Ru_ang": 2.11, "its_most_changed_bonds_free_and_adsorbed_ang": {"Al–H": [[1.601, 1.934], [1.602, 1.933], [1.603, 1.606]], "Al–N": [[2.04, 2.087]]}, "largest_move_in_the_slab_but_for_H_ang": {"Ru": 0.14}, "shortest_distance_to_its_periodic_images_ang": 6.4}, "parts_of_the_energy_eV": {"straining_the_slab": 0.15, "straining_the_adsorbate": 1.54, "between_its_periodic_images_without_the_slab": -0.01, "joining_the_two_in_those_shapes": -5.81}, "rVV10's_term_within_the_whole_eV": -0.47, "bader_charges_e": {"net_on_the_adsorbate's_atoms": 0.6, "at_its_closest_bonds_before_and_after": {"adsorbate Al (which had bonds to 3 H and 1 N)": [2.32, 2.24], "adsorbate H (which had bonds to 1 Al)": [-0.78, -0.42], "surface Ru": [-1.84, -2.03]}}, "dipole_of_the_free_adsorbate_debye": 5.29, "work_function_clean_and_covered_eV": [4.82, 3.49], "d_band_centre_of_the_clean_site_from_the_fermi_level_eV": {"Ru": -0.92}, "other_relaxed_structures": [{"binding": "Its Al is bonded to 2 Ru of the surface; 2 of its H are each bonded to 1 Ru of the surface.", "closest_bonds": ["adsorbate Al (which had bonds to 3 H and 1 N) to surface Ru, 2.53 Å", "adsorbate Al (which had bonds to 3 H and 1 N) to surface Ru, 2.53 Å"], "energy_from_the_same_zero_eV": -4.06}, {"binding": "It is split into C3H11AlN (bonded to the surface's Al and Ru) and H (bonded to the surface's Ru). Within the adsorbate 1 Al–H bond opened.", "energy_from_the_same_zero_eV": -3.32}], "structure": {"about": "In Å, from the slab's nearest atom, with z along the outward normal.", "cell_ang": [[11.907, 0.0, 0.0], [-5.954, 8.42, 0.0], [0.0, 0.0, 27.0]], "adsorbate": ["Al -1.54 -0.17 1.98", "H -3.43 0.01 1.63", "H -1.55 -1.37 3.05", "H 0.35 -0.02 1.63", "C -0.33 0.99 4.32", "N -1.54 1.26 3.50", "C -2.75 1.00 4.32", "C -1.53 2.69 3.12", "H -0.32 -0.06 4.60", "H 0.56 1.21 3.73", "H -0.34 1.62 5.21", "H -2.76 -0.05 4.60", "H -2.73 1.63 5.21", "H -3.63 1.23 3.73", "H -1.53 3.32 4.02", "H -0.64 2.91 2.52", "H -2.42 2.92 2.53"], "nearest_atoms_of_the_slab": ["Ru 0.00 0.00 0.00", "Ru -3.08 0.00 0.00", "Al -1.54 -2.09 -0.17", "Al 1.43 -2.13 -0.11", "Al -4.51 2.12 -0.12", "Al -4.51 -2.13 -0.12", "Al 1.43 2.12 -0.13", "Al -1.54 2.06 -0.19", "Ru -0.07 4.21 -0.15", "Ru -3.01 4.21 -0.15", "Ru -6.00 -0.01 -0.14", "Ru 2.92 -0.01 -0.14"]}}, "as_the_other_functionals_relaxed_it": {"vdW-DF2": {"lattice_longer_by_percent": 2.7, "bond_from_its_Al_to_Ru_ang": 2.6}}, "orbital_levels_from_the_vacuum_eV": {"about": "An empty level within 1.2 eV of the vacuum is left out.", "r²SCAN+rVV10": {"free_adsorbate": {"highest_filled": -6.37}}}, "notes_on_the_results": {"doubts": ["It counts as whole, but has 2 Al–H bonds stretched by over 18%, and so has gone part of the way to a reaction."]}, "runs_below": "They are those on the slab with its adsorbate, and any that ran out of memory. The references' had like inputs, and are left out with their warnings. The first steps were stopped after six on purpose, which the DFT code can call a failure.", "run_times": ["relaxations with a learned potential, and not DFT (81 atoms): 45 s on one shared H100.", "search for poses with the learned potential PET-MAD-S 1.6.0 and D3 (81 atoms): 1,172 s on 16 vCPUs (AMD EPYC).", "r²SCAN+rVV10 first steps from several poses in the DFT code, 2 runs (81 atoms): 560 to 562 s each on 8 vCPUs (AMD EPYC).", "r²SCAN+rVV10 relaxation, 4 runs (81 atoms): 63 to 342 s each on 8 vCPUs (AMD EPYC).", "r²SCAN+rVV10 single point, 3 runs (81 atoms): 341 to 348 s each on 8 vCPUs (AMD EPYC).", "rev-vdW-DF2 relaxation (81 atoms): 316 s on 8 vCPUs (AMD EPYC).", "rev-vdW-DF2 single point (81 atoms): 68 s on 8 vCPUs (AMD EPYC).", "vdW-DF2 relaxation (81 atoms): 243 s on 8 vCPUs (AMD EPYC).", "vdW-DF2 single point (81 atoms): 81 s on 8 vCPUs (AMD EPYC)."]}